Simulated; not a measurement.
{"material": "amorphous B₅₁Mg₂₆Si₁₃Ca₁₀ oxide", "family": "silicate glasses and oxynitrides", "design": {"base": "B", "second": "Si", "second_percent": 13, "third": "Mg", "third_percent": 26, "fourth": "Ca", "fourth_percent": 10, "nitrogen": 0}, "nominal_atomic_percent": {"B": 21.38, "Ca": 4.19, "Mg": 10.9, "O": 58.07, "Si": 5.45}, "method": "One cell of this glass, which learned potentials quenched from the melt and DFT then relaxed. One cell's values scatter about the glass's. Springs kept the hot anions from pairing. So fast a quench leaves more disorder than a real glass has, and the composition may really crystallise or unmix. VASP then calculated the cells in r²SCAN+rVV10 at one k-point, without spin. A learned potential proposes how the ions follow a strain or a field, and directions in which it slides are pinned. That can leave one cell's modulus a fifth too high. The moduli are Voigt's averages, an upper bound. Neighbours are counted within 1.32 times the cation's usual distance to its three nearest anions, and their means are over the cations. The mean bond length averages each kind of bond's median. The formation energy is from the elements' crystals and molecules, with no correction. The electrons' responses are plain r²SCAN's. The spectrum is of independent electrons on a finer mesh, with the empty bands raised by HSE06's shift. Tauc's line is fitted where α is 30,000 to 200,000 per cm, and no gap is given where it ends well below the cells' lowest transitions. The index is at 633 nm, from ε∞ in a finite field, with that spectrum's dispersion.", "check_against_measurements": {"summary": "Against measurements on dense films and bulk glasses of oxides and oxynitrides, this method's mean error, and its root-mean-square error in a change, were: density 1% low and 5% (45 cases); Young's modulus 18% low and 21% (29 cases); index 1% high and 3% (34 cases); dielectric constant κ 3% low and 37% (76 cases); Tauc gap 13% low and 23% (31 cases, and 1 with no value). Over amorphous materials of all sorts, they were 1% high and 2% for 50 bond lengths, and 1% high and 13% for 53 coordination numbers. No formation energy or thermal conductivity was compared.", "properties": {"density": {"bar": "met", "least_change_taken_as_resolved": "12%"}, "Young's modulus": {"bar": "missed, with an error in a change of 21% (23% among films), against a bar of 11% and 64% for predicting no change", "least_change_taken_as_resolved": "26%"}, "refractive index": {"bar": "missed, with an error in a change of 4.1% among films, against a bar of 3.5% and 19% for predicting no change", "least_change_taken_as_resolved": "7%"}, "dielectric constant κ": {"bar": "missed, with an error in a change of 37% (45% among films), against a bar of 15% and 90% for predicting no change", "least_change_taken_as_resolved": "57%"}, "Tauc gap": {"bar": "missed, with an error in a change of 23%, against a bar of 9% and 39% for predicting no change", "least_change_taken_as_resolved": "26%"}, "mean bond length": {"bar": "missed, with an error in a change of 2.7% among films, against a bar of 2% and 22% for predicting no change", "least_change_taken_as_resolved": "4%"}, "mean coordination number": {"bar": "missed, with an error in a change of 13% (15% among films), against a bar of 10% and 69% for predicting no change", "least_change_taken_as_resolved": "17%"}}}, "atoms_in_the_cell": {"B": 22, "Ca": 4, "Mg": 11, "O": 58, "Si": 5}, "density_g_per_cm3": 2.472, "youngs_modulus_gpa": 69.924, "mean_coordination": 4.0, "mean_bond_length_angstrom": 1.771, "formation_energy_ev_per_atom": -2.788, "static_dielectric_constant": 6.334, "refractive_index": 1.569, "tauc_gap_ev": 6.324, "bulk_modulus_gpa": 52.57, "shear_modulus_gpa": 27.35, "electronic_dielectric_constant": 2.429, "hse06_gap_between_levels_at_gamma_ev": 5.801, "failures": [], "structure_from_the_learned_potential": {"cubic_cell_side_angstrom": 10.561, "positions_angstrom": {"B": [[1.938, 0.526, 6.457], [1.59, 7.401, 9.421], [2.754, 7.137, 1.004], [2.611, 3.395, 9.207], [6.575, 8.951, 0.225], [5.978, 3.677, 6.154], [3.201, 5.866, 3.095], [4.391, 7.835, 0.322], [7.291, 4.716, 2.647], [9.828, 8.371, 1.323], [9.114, 0.56, 8.303], [4.76, 1.016, 1.067], [10.059, 4.152, 1.202], [8.43, 3.989, 7.175], [0.724, 1.814, 9.09], [8.617, 3.882, 9.667], [8.665, 9.063, 9.698], [9.9, 2.641, 3.085], [4.277, 10.449, 6.843], [2.781, 1.816, 10.346], [6.515, 10.214, 2.059], [8.722, 7.905, 5.362]], "Ca": [[5.141, 4.418, 0.873], [5.942, 2.223, 8.828], [1.623, 10.063, 1.333], [9.351, 10.178, 3.999]], "Mg": [[2.061, 3.613, 2.098], [0.387, 6.658, 2.609], [0.101, 8.752, 7.426], [7.704, 7.126, 2.555], [7.131, 2.02, 4.009], [7.424, 7.403, 7.661], [9.311, 5.416, 4.991], [3.836, 3.805, 4.754], [7.585, 2.094, 1.189], [0.694, 3.283, 6.695], [9.703, 6.509, 10.002]], "O": [[2.455, 6.771, 2.367], [1.33, 10.187, 7.159], [0.629, 2.975, 3.495], [2.023, 4.461, 5.897], [8.396, 5.128, 3.349], [7.387, 9.739, 10.049], [3.019, 4.632, 8.691], [3.303, 6.058, 4.454], [3.369, 8.522, 0.943], [9.447, 4.586, 0.018], [5.608, 1.914, 0.529], [4.791, 4.139, 6.748], [8.374, 7.714, 9.306], [0.458, 7.268, 8.724], [1.268, 3.005, 8.6], [6.793, 8.873, 1.635], [7.896, 2.833, 9.982], [5.821, 3.247, 4.915], [1.419, 1.146, 10.055], [6.917, 3.405, 2.454], [6.962, 9.007, 6.917], [5.507, 8.293, 10.259], [7.921, 0.915, 7.73], [7.292, 0.487, 5.197], [3.405, 0.989, 0.765], [0.556, 6.202, 4.555], [4.58, 6.573, 7.655], [4.119, 9.093, 6.98], [9.092, 1.995, 3.872], [9.377, 9.822, 8.622], [1.124, 0.402, 3.334], [0.107, 8.679, 2.342], [8.414, 6.744, 6.108], [2.482, 3.227, 0.188], [1.558, 7.065, 0.205], [9.313, 7.086, 1.342], [7.113, 3.62, 6.942], [9.428, 3.927, 6.278], [5.454, 0.54, 7.165], [3.474, 2.191, 9.112], [2.223, 7.184, 6.473], [3.637, 4.694, 2.621], [2.991, 2.378, 3.71], [3.987, 6.515, 0.43], [5.187, 10.561, 1.9], [7.469, 0.509, 2.41], [2.737, 7.952, 8.901], [3.305, 0.685, 6.327], [1.249, 1.583, 5.723], [0.507, 4.85, 1.708], [9.629, 9.216, 0.28], [5.611, 4.55, 9.207], [10.065, 1.552, 8.499], [9.591, 2.944, 1.725], [8.717, 4.502, 8.439], [9.65, 8.799, 5.818], [8.252, 8.082, 4.092], [6.545, 5.696, 2.024]], "Si": [[1.588, 1.715, 4.082], [3.422, 7.728, 7.447], [1.921, 5.985, 5.394], [4.511, 5.001, 8.163], [6.974, 10.543, 6.661]]}}, "structure_relaxed_by_dft": {"cubic_cell_side_angstrom": 10.521, "positions_angstrom": {"B": [[1.923, 0.541, 6.447], [1.573, 7.368, 9.381], [2.747, 7.114, 1.001], [2.6, 3.389, 9.178], [6.555, 8.921, 0.196], [5.959, 3.661, 6.12], [3.212, 5.862, 3.096], [4.376, 7.81, 0.302], [7.257, 4.685, 2.626], [9.785, 8.346, 1.326], [9.076, 0.556, 8.264], [4.75, 0.995, 1.082], [10.017, 4.132, 1.204], [8.408, 3.988, 7.141], [0.711, 1.806, 9.063], [8.581, 3.867, 9.625], [8.633, 9.046, 9.66], [9.859, 2.628, 3.085], [4.258, 10.421, 6.807], [2.778, 1.806, 10.319], [6.506, 10.154, 2.066], [8.679, 7.885, 5.349]], "Ca": [[5.116, 4.368, 0.877], [5.93, 2.198, 8.787], [1.609, 10.027, 1.332], [9.318, 10.136, 3.976]], "Mg": [[2.062, 3.606, 2.107], [0.393, 6.635, 2.59], [0.114, 8.719, 7.39], [7.655, 7.101, 2.538], [7.093, 1.993, 3.974], [7.383, 7.346, 7.645], [9.283, 5.4, 4.963], [3.823, 3.789, 4.745], [7.582, 2.066, 1.166], [0.704, 3.294, 6.669], [9.643, 6.474, 9.957]], "O": [[2.457, 6.755, 2.363], [1.32, 10.177, 7.174], [0.631, 2.971, 3.487], [2.041, 4.445, 5.872], [8.364, 5.098, 3.329], [7.356, 9.748, 10.004], [3.005, 4.631, 8.662], [3.315, 6.072, 4.454], [3.358, 8.503, 0.933], [9.395, 4.572, 0.03], [5.605, 1.871, 0.517], [4.77, 4.116, 6.722], [8.315, 7.691, 9.295], [0.442, 7.219, 8.68], [1.262, 2.997, 8.573], [6.77, 8.818, 1.61], [7.875, 2.8, 9.923], [5.801, 3.225, 4.881], [1.407, 1.14, 10.033], [6.886, 3.371, 2.423], [6.922, 8.945, 6.886], [5.477, 8.284, 10.185], [7.892, 0.9, 7.672], [7.243, 0.457, 5.149], [3.392, 0.983, 0.789], [0.563, 6.177, 4.526], [4.564, 6.554, 7.616], [4.095, 9.07, 6.938], [9.052, 1.988, 3.878], [9.351, 9.777, 8.579], [1.097, 0.403, 3.321], [0.107, 8.646, 2.347], [8.394, 6.711, 6.099], [2.485, 3.224, 0.204], [1.546, 7.041, 0.209], [9.274, 7.056, 1.336], [7.092, 3.623, 6.91], [9.411, 3.921, 6.252], [5.437, 0.542, 7.135], [3.472, 2.179, 9.082], [2.197, 7.173, 6.459], [3.637, 4.674, 2.64], [2.989, 2.359, 3.693], [3.979, 6.485, 0.42], [5.174, 10.515, 1.935], [7.471, 0.489, 2.39], [2.724, 7.932, 8.871], [3.29, 0.707, 6.291], [1.227, 1.589, 5.708], [0.508, 4.827, 1.71], [9.595, 9.202, 0.286], [5.604, 4.535, 9.174], [10.005, 1.559, 8.491], [9.558, 2.91, 1.715], [8.684, 4.511, 8.407], [9.607, 8.785, 5.799], [8.205, 8.048, 4.076], [6.504, 5.667, 2.006]], "Si": [[1.582, 1.708, 4.073], [3.408, 7.711, 7.419], [1.925, 5.973, 5.376], [4.498, 4.987, 8.132], [6.943, 10.479, 6.62]]}}, "run_times": ["melt and quench on the learned potential PET-MAD-S 1.6 (with VASP's single points, to correct its pressure), 6 runs (97 to 103 atoms): 6,260 to 6,596 s each on 4 vCPUs (AMD EPYC).", "r²SCAN+rVV10 relaxation in VASP, 6 runs (97 to 103 atoms): 326 to 1,444 s each on 16 vCPUs (AMD EPYC).", "r²SCAN response to a field in VASP, 4 runs (97 to 103 atoms): 1,024 to 1,287 s each on 16 vCPUs (AMD EPYC).", "r²SCAN+rVV10 force constants in VASP, 4 runs (97 to 103 atoms): 384 to 734 s each on 16 vCPUs (AMD EPYC, Intel Xeon).", "r²SCAN+rVV10 elastic constants in VASP, 6 runs (97 to 103 atoms): 910 to 1,057 s each on 16 vCPUs (AMD EPYC).", "HSE06 levels in VASP, 4 runs (97 to 103 atoms): 72 to 150 s each on 16 vCPUs (AMD EPYC).", "r²SCAN optical spectrum in VASP, 4 runs (97 to 103 atoms): 528 to 670 s each on 16 vCPUs (AMD EPYC).", "r²SCAN response to a field in VASP (again, by damped steps, as the Born charges had missed their sum rule) (100 atoms): 1,325 s on 16 vCPUs (AMD EPYC)."]}